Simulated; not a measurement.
{"title": "Selective deposition: binding and first reactions of Ru(C₆H₆)(chd) [(benzene)(1,3-cyclohexadiene)ruthenium] on methylated amorphous SiO₂ (a model of SiOCH), with 2.8 Si–CH₃ and 1.4 OH per nm²", "notation": "A star marks what is bound to the surface. ·H marks a molecule or ligand that has taken up a hydrogen. C₆H₆ is benzene and chd is 1,3-cyclohexadiene.", "series": [{"series": "Selective deposition: Ru(C₆H₆)(chd) [(benzene)(1,3-cyclohexadiene)ruthenium] on each surface", "what_changes": "the surface"}, {"series": "Selective deposition: each precursor on methylated amorphous SiO₂ (a model of SiOCH), with 2.8 Si–CH₃ and 1.4 OH per nm²", "what_changes": "the precursor"}], "method": {"slab": "The slab was cut from a glass that the learned potential PET-MAD-S 1.6 quenched from the melt, and that r²SCAN+rVV10 relaxed to zero stress. Its lower part is held, and the cut bonds there are capped with H or OH. That potential chose which silanols to condense, and CH₃ then took the place of four of the six OH that were left. One OH lies in the open, and the other is sheltered, on a Si that also bears a CH₃. r²SCAN+rVV10 relaxed that, and found none of a learned potential's annealed forms lower. For this record DFT relaxed all but the 34 held atoms of the slab's 109 (Si₂₉C₄H₂₀O₅₆), in a periodic cell of 12.05 by 12.04 Å at 91° (1.45 nm²) that is 32.5 Å high.", "dft": "Plane-wave PAW DFT, with a cutoff of 540 eV (around which the plane waves fade out), the Γ point alone, Gaussian smearing of 0.01 eV and a dipole correction. Each gas is one molecule in a box, at the same cutoff. Structures were converged on r²SCAN+rVV10's own forces, to 0.03 eV/Å unless a doubt says otherwise, by our optimiser, in which a learned potential only chooses the next point. Each energy is then a single point with a search for lower electronic states, magnetic ones included. The values in HSE06-D3(BJ), optB88-vdW, rev-vdW-DF2 and ωB97M-V are such single points on r²SCAN+rVV10's structures, and not those methods' own minima or saddles. The values on a finer k-mesh are single points on the same structures.", "search_for_poses": "Poses of the whole molecule were proposed by the learned potential PET-MAD-S 1.6.0 and another learned potential, from 240 starts and by brief heating. DFT relaxed 7 of the lowest. The bound state is the lowest that stayed whole, of those and of the reactions' own starts, and a lower one may exist.", "search_for_reactions": "The sorts of reaction were chosen by rule, from the molecule's groups and the face's sites. Each was searched with the potential PET-MAD (PET-MAD-S 1.6, learned from r²SCAN without spin), with D3(BJ) added, from many docked starts at a few sites of each kind and from the lowest poses, by climbing from half-made bonds and by driving them. A second search with a learned potential proposed further paths. DFT followed the likeliest paths of the likeliest sorts, going by their tops and by how firmly their products are held. A product is its own path's, and a lower one may lie at another site. A saddle has a negative curvature in DFT, and was followed down on both sides. No barrier was searched for between the gas, the bound state and a path's own start. A lower path, or another reaction altogether, may exist.", "warnings": "The optimiser's points go through the program's interface for dynamics, which can warn of a trajectory's energy whenever the search jumps to an unrelated structure. A real change of electronic state at a given structure shows against its single point, and is then listed as a doubt.", "states": "All of these are r²SCAN+rVV10's, unless a key names another method. An atom's number is its place in the cell, and a bonded neighbour is any atom within about 1.3 times the sum of the covalent radii, which at a saddle can be a mere contact. Energies count from the surface before the step, with any arriving gas far away. An imaginary wavenumber is from DFT's curvature along a direction that the optimiser's model gave, so its size is a lower limit. A slab's gap and edges are those of the whole thin slab at its k-points, surface states and underside included, so they aren't the material's own. Where a molecule has no bound empty level, its LUMO is a state of its box. The dipole is the whole cell's, and is positive where its positive end is on top. Lists of vibrations hold the other atoms still, and so can give a smaller imaginary one. Positions are those of the molecule and the atoms that hold it, with the vacuum along +z."}, "known_errors": ["This method's transition states missed our check against measurements: r²SCAN+rVV10 put 18 of 19, mostly of small molecules on silicon and metals, lower against the gas than experiments do, and was off by 0.38 eV on average (76% of their mean size, or 3.7 decades in a rate at 250 °C), and rev-vdW-DF2 by 0.30 eV (59%). A second check judged r²SCAN+rVV10's mean errors by pass marks that we fixed beforehand. Its measurements are mostly of small molecules, and its desorptions mostly of weakly bound ones, near 200 K. The 55 free-energy barriers to desorption from metals were 22% off, mostly too high, which passes, but is no better than guessing one value for all (rev-vdW-DF2 was 30% off, mostly too low, and misses). Without Au and Ag r²SCAN+rVV10's error is 32%, which would miss. The 31 on bare oxides and graphite were 18% off, which passes (rev-vdW-DF2 was 29% off, and misses). The 20 prefactors of desorption were 1.5 decades off, mostly too high, which only just passes, but is no better than guessing one value for all. The 16 free-energy barriers to a first reaction on metals were 26% off, mostly too low, which misses (rev-vdW-DF2 was 26% off, mostly too low, and misses). The 14 free-energy barriers to a layer's decomposition on metals were 51% off, mostly too high, which misses, and is no better than guessing one value for all (rev-vdW-DF2 was 50% off, and misses). The worst was four times too high, in a perfect layer that left its fragments no free site, and 3 more layers gave no value. The 10 chances that a precursor reacts at a collision were 4.2 decades off, too high in 8, which misses, and is no better than guessing one value for all (rev-vdW-DF2 was 4.0 decades off, too high in 8, and misses). About half of those references are our estimates from the dose that saturates a face, whereas the calculation is for its best site. The 12 chances that H₂ or CH₄ reacts at a collision with a metal were 1.6 decades off, too high in 12, which passes (rev-vdW-DF2 was 1.0 decades off, too high in 10, and passes). The 43 full layers' densities were 27% off, which misses. On metals the outcome was right for 42 of 43 molecules that react on heating, and 18 of 27 that leave whole, which misses. Another 5 of its slowest cases hadn't ended. No rate was checked for a precursor of Mo, Ru or Hf, on a native oxide, or for any precursor on a layer.", "In r²SCAN+rVV10, 39 bound states moved by 0.02 eV on average (1% of the binding), and by 0.2 eV at most. The tops of 34 fastest reactions moved by 0.11 eV (11% of the barrier): four were lower by 0.1 to 0.5 eV, and three were higher, the worst by 0.8 and 1.2 eV. Once a slower reaction's top fell by 0.5 eV, which made it the fastest. Both searches share their potentials and their rules for sites, so they can miss the same path.", "Outside the rates, energies are electronic ones, extrapolated to no smearing, with no zero-point, thermal or entropy terms and no spin–orbit coupling. They hold for this slab and coverage, and the slab's size wasn't varied for this case.", "The face is one ideal slab, without steps, defects or impurities other than any that its description names, and it carries one such molecule in each cell.", "These are calculated steps on ideal slabs, and no forecast of whether or where a film grows, even where the methods agree. A rule that we built on such steps called 22 of 50 published cases of selective deposition rightly (44%), where always saying “no selectivity” gets 25.", "The SiOCH slab may not be in its lowest form. "], "doubts": ["This is one patch of 1.5 nm² of one glass, whose sites differ from each other and from other patches'. It has strained small rings, and hollows about 5 Å deep. Its methyls are all on top, where a real low-k film also has them inside, and often pores."], "binding": {"value": {"quantity": "adsorption energy, which is negative where it binds. With its sign turned it's the barrier to desorption, if none lies in the way of adsorption", "eV": {"r²SCAN+rVV10": -0.82, "HSE06-D3(BJ)": -0.9, "optB88-vdW": -0.97, "rev-vdW-DF2": -0.69, "ωB97M-V": -0.91, "r²SCAN+rVV10 on a finer k-mesh": -0.82}, "agreement": "The slab's 5 methods with dispersion agree on the sign, and span 0.28 eV, or 34% of r²SCAN+rVV10's value."}, "relaxed_poses_above_the_lowest_in_r²SCAN+rVV10_eV": "0.00, 0.03, 0.03, 0.09, 0.15, 0.24, 1.14. These are the relaxations' own energies, before any search for a lower magnetic state.", "shortest_distances_Å": {"its Ru to the face's H": 2.67}, "states": {"the surface alone": {"bonded_neighbours_Å": {"H107": "O106 0.96"}, "bader_charges_e": {"H107": 0.61}, "gap_eV": {"r²SCAN+rVV10": 6.29, "HSE06-D3(BJ)": 7.33}, "band_edges_from_the_vacuum_eV": {"r²SCAN+rVV10": {"highest_filled": -7.73, "lowest_empty": -1.43}, "HSE06-D3(BJ)": {"highest_filled": -8.57, "lowest_empty": -1.24}}, "dipole_e_Å": -0.13}, "the free molecule": {"bonded_neighbours_Å": {"Ru110": "10 C at 2.13 to 2.24", "C128": "H136 1.09, C127 1.43, C123 1.52, Ru110 2.16"}, "bader_charges_e": {"Ru110": 0.68, "C128": -0.11}, "homo_lumo_gap_eV": {"r²SCAN+rVV10": 3.65, "HSE06-D3(BJ)": 4.42}}, "the bound molecule": {"bonded_neighbours_Å": {"H107": "O106 0.98", "Ru110": "10 C at 2.12 to 2.27", "C128": "H136 1.09, C127 1.44, C123 1.53, Ru110 2.20"}, "bader_charges_e": {"H107": 0.63, "Ru110": 0.66, "C128": -0.15, "sum over the atoms from the gas": 0.05}, "gap_eV": {"r²SCAN+rVV10": 3.36, "HSE06-D3(BJ)": 3.99}, "dipole_e_Å": 0.0}}, "vibrations": {"method": "r²SCAN+rVV10, harmonic, with imaginary wavenumbers written as negative", "moving_atoms": "C12H14Ru", "zero_point_energy_less_the_reactants_eV": 0.05, "wavenumbers_per_cm": [3218, 3216, 3184, 3183, 3176, 3167, 3165, 3145, 3107, 3093, 3062, 3027, 2992, 2965, 1525, 1514, 1494, 1477, 1460, 1458, 1446, 1437, 1405, 1401, 1346, 1339, 1324, 1283, 1243, 1191, 1158, 1156, 1147, 1139, 1108, 1077, 1048, 1027, 1024, 1020, 1016, 1013, 990, 972, 951, 946, 927, 915, 896, 879, 875, 861, 855, 848, 804, 802, 655, 644, 621, 620, 584, 531, 470, 438, 436, 394, 390, 372, 357, 317, 251, 192, 155, 125, 97, 68, 53, 45, 40, 34, 17]}, "positions_Å": "O106 11.01 1.02 15.94; H107 11.77 0.54 16.33; Ru110 13.92 0.37 17.91; C111 13.92 2.00 16.36; C112 15.18 1.37 16.31; C113 15.93 1.20 17.50; C114 15.46 1.76 18.71; C115 14.20 2.39 18.76; C116 13.40 2.50 17.58; H117 13.32 2.07 15.46; H118 15.55 0.97 15.38; H119 16.87 0.67 17.46; H120 16.03 1.64 19.63; H121 13.80 2.74 19.70; H122 12.42 2.95 17.62; C123 11.37 -1.49 17.88; C124 11.45 -0.83 19.25; C125 12.90 -0.52 19.59; C126 13.96 -1.36 19.14; C127 13.87 -1.74 17.77; C128 12.68 -1.26 17.13; H129 11.21 -2.57 17.98; H130 10.52 -1.11 17.31; H131 10.89 0.11 19.25; H132 11.01 -1.46 20.03; H133 13.05 -0.04 20.55; H134 14.84 -1.58 19.73; H135 14.67 -2.28 17.26; H136 12.62 -1.42 16.05"}, "reactions": [{"sort": "addition of the face's O–H to its chd ligand and its Ru", "equation": "O–H* + Ru(C₆H₆)(chd) → O–Ru(C₆H₆)(chd·H)*", "reacting_bonds": {"where_the_path's_search_began": "at an OH bonded to one Si, with that group's own hydrogen", "bonds_to_form": ["H107–C125", "Ru110–O106"], "bonds_to_break": ["O106–H107"], "bonds_free_to_break_or_stay": ["Ru110–C125"]}, "outcome": "One saddle was found on the path.", "values": [{"quantity": "barrier, from the bound molecule to the highest saddle", "eV": {"r²SCAN+rVV10": 1.02, "HSE06-D3(BJ)": 1.1, "optB88-vdW": 0.94, "rev-vdW-DF2": 0.99, "ωB97M-V": 1.04, "r²SCAN+rVV10 on a finer k-mesh": 1.02}, "agreement": "The slab's 5 methods with dispersion span 0.16 eV, or 16% of r²SCAN+rVV10's value."}, {"quantity": "energy of the highest saddle, from the reactants apart", "eV": {"r²SCAN+rVV10": 0.2, "HSE06-D3(BJ)": 0.2, "optB88-vdW": -0.03, "rev-vdW-DF2": 0.29, "ωB97M-V": 0.13, "r²SCAN+rVV10 on a finer k-mesh": 0.2}, "agreement": "The slab's 5 methods with dispersion lie on both sides of zero, and span 0.32 eV, or 160% of r²SCAN+rVV10's value."}, {"quantity": "reaction energy with all the products on the surface, from the reactants apart", "eV": {"r²SCAN+rVV10": -0.76, "HSE06-D3(BJ)": -0.7, "optB88-vdW": -0.96, "rev-vdW-DF2": -0.59, "ωB97M-V": -0.81, "r²SCAN+rVV10 on a finer k-mesh": -0.76}, "agreement": "The slab's 5 methods with dispersion agree on the sign, and span 0.37 eV, or 49% of r²SCAN+rVV10's value."}], "states": [{"state": "the path's start", "is": "a minimum", "energy_eV": -0.78, "lengths_Å": {"H107–C125": 2.17, "Ru110–O106": 3.5, "O106–H107": 0.98, "Ru110–C125": 2.21}, "bonded_neighbours_Å": {"O106": "H107 0.98, Si71 1.60", "H107": "O106 0.98", "Ru110": "10 C at 2.11 to 2.26", "C125": "H133 1.09, C126 1.44, C124 1.53, Ru110 2.21"}, "bader_charges_e": {"O106": -1.49, "H107": 0.62, "Ru110": 0.66, "C125": -0.16, "sum over the atoms from the gas": 0.06}, "gap_eV": {"r²SCAN+rVV10": 3.45, "HSE06-D3(BJ)": 4.09}, "dipole_e_Å": 0.17}, {"state": "the saddle", "is": "a saddle", "energy_eV": 0.2, "lengths_Å": {"H107–C125": 1.15, "Ru110–O106": 2.85, "O106–H107": 1.81, "Ru110–C125": 2.54}, "angles_deg": {"O106–H107–C125": 157, "Ru110–C125–H107": 58, "H107–O106–Ru110": 49, "C125–Ru110–O106": 65}, "imaginary_wavenumber_per_cm": 124, "bonded_neighbours_Å": {"O106": "Si71 1.55", "H107": "C125 1.15", "Ru110": "10 C at 2.11 to 2.54", "C125": "H133 1.09, H107 1.15, C126 1.49, C124 1.53, Ru110 2.54"}, "bader_charges_e": {"O106": -1.58, "H107": 0.12, "Ru110": 0.84, "C125": -0.05, "sum over the atoms from the gas": 0.73}, "gap_eV": {"r²SCAN+rVV10": 2.61, "HSE06-D3(BJ)": 3.74}, "dipole_e_Å": 0.92}, {"state": "the path's end", "is": "a minimum", "energy_eV": -0.76, "lengths_Å": {"H107–C125": 1.09, "Ru110–O106": 2.11, "O106–H107": 2.27, "Ru110–C125": 3.14}, "bonded_neighbours_Å": {"O106": "Si71 1.57, Ru110 2.11", "H107": "C125 1.09", "Ru110": "O106 2.11, 9 C at 2.12 to 2.26", "C125": "H107 1.09, H133 1.09, C126 1.51, C124 1.53"}, "bader_charges_e": {"O106": -1.5, "H107": 0.02, "Ru110": 0.94, "C125": 0.07, "sum over the atoms from the gas": 0.71}, "gap_eV": {"r²SCAN+rVV10": 3.02, "HSE06-D3(BJ)": 3.99}, "dipole_e_Å": 0.55}], "vibrations_at_its_top": {"method": "r²SCAN+rVV10, harmonic, with imaginary wavenumbers written as negative", "moving_atoms": "C12H15ORu", "zero_point_energy_less_the_reactants_eV": 0.05, "wavenumbers_per_cm": [3215, 3209, 3192, 3188, 3167, 3164, 3155, 3138, 3125, 3109, 3084, 3058, 3018, 2991, 2360, 1544, 1506, 1487, 1480, 1470, 1467, 1454, 1449, 1430, 1400, 1370, 1350, 1346, 1320, 1302, 1271, 1205, 1177, 1176, 1158, 1150, 1132, 1113, 1054, 1053, 1039, 1022, 1018, 1002, 987, 984, 978, 958, 950, 943, 926, 914, 894, 886, 874, 859, 855, 829, 805, 733, 645, 635, 620, 611, 529, 477, 463, 448, 438, 411, 382, 326, 296, 288, 265, 256, 222, 173, 129, 98, 80, 74, 62, 44, 39, 17, -151]}, "positions_Å": {"the saddle": "Si71 10.37 0.75 14.61; O106 11.18 0.92 15.93; H107 12.89 0.41 16.22; Ru110 12.36 -0.45 18.13; C111 12.17 -2.17 19.34; C112 11.87 -2.65 18.04; C113 10.91 -1.96 17.28; C114 10.13 -0.91 17.86; C115 10.34 -0.51 19.17; C116 11.42 -1.09 19.90; H117 12.98 -2.62 19.91; H118 12.44 -3.45 17.58; H119 10.78 -2.20 16.23; H120 9.44 -0.36 17.23; H121 9.78 0.31 19.60; H122 11.67 -0.72 20.89; C123 13.21 2.44 17.82; C124 14.13 2.04 16.67; C125 14.00 0.53 16.46; C126 14.42 -0.25 17.65; C127 14.18 0.34 18.92; C128 13.22 1.39 18.91; H129 13.51 3.40 18.26; H130 12.20 2.56 17.44; H131 13.85 2.57 15.76; H132 15.17 2.29 16.90; H133 14.50 0.18 15.56; H134 15.08 -1.11 17.55; H135 14.55 -0.12 19.83; H136 12.83 1.71 19.88", "the path's end": "Si71 10.40 0.68 14.61; O106 11.24 0.83 15.92; H107 13.40 0.72 15.25; Ru110 11.62 -0.28 17.68; C111 11.62 -1.93 19.06; C112 11.34 -2.50 17.80; C113 10.28 -1.98 17.03; C114 9.47 -0.94 17.57; C115 9.70 -0.40 18.84; C116 10.84 -0.85 19.57; H117 12.48 -2.27 19.63; H118 11.97 -3.28 17.38; H119 10.12 -2.35 16.03; H120 8.71 -0.49 16.94; H121 9.08 0.41 19.22; H122 11.10 -0.39 20.51; C123 12.85 2.57 17.49; C124 14.06 2.28 16.61; C125 14.09 0.84 16.09; C126 13.78 -0.16 17.19; C127 13.47 0.33 18.49; C128 12.64 1.48 18.51; H129 13.00 3.52 18.02; H130 11.96 2.68 16.88; H131 14.10 2.97 15.77; H132 14.97 2.44 17.20; H133 15.10 0.61 15.72; H134 14.26 -1.13 17.11; H135 13.72 -0.23 19.39; H136 12.25 1.79 19.48"}}, {"sort": "addition of the face's O–H to its C₆H₆ ligand and its Ru", "equation": "O–H* + Ru(C₆H₆)(chd) → O–Ru(chd)(C₆H₆·H)*", "outcome": "All the structures that it had calculated, on any proposed path, were then linked to their near neighbours. The top that is given is the highest structure on the lowest such chain from the whole molecule to a product of this sort, perhaps at another site. That product is the one given on the surface. Any doubts or notes on a saddle or a path are the first search's.", "doubts": ["Its top is the highest structure on the lowest way through all that DFT's search calculated, and may be no true saddle.", "Some of these results are doubtful; see the notes after them."], "values": [{"quantity": "barrier, from the bound molecule to the approximate top", "eV": {"r²SCAN+rVV10": 1.38, "HSE06-D3(BJ)": 1.53, "optB88-vdW": 1.27, "rev-vdW-DF2": 1.34, "ωB97M-V": 1.8, "r²SCAN+rVV10 on a finer k-mesh": 1.37}, "agreement": "The slab's 5 methods with dispersion span 0.53 eV, or 38% of r²SCAN+rVV10's value."}, {"quantity": "energy of the approximate top, from the reactants apart", "eV": {"r²SCAN+rVV10": 0.55, "HSE06-D3(BJ)": 0.63, "optB88-vdW": 0.3, "rev-vdW-DF2": 0.65, "ωB97M-V": 0.89, "r²SCAN+rVV10 on a finer k-mesh": 0.55}, "agreement": "The slab's 5 methods with dispersion agree on the sign, and span 0.59 eV, or 107% of r²SCAN+rVV10's value."}, {"quantity": "reaction energy with all the products on the surface, from the reactants apart", "eV": {"r²SCAN+rVV10": -0.29, "HSE06-D3(BJ)": -0.21, "optB88-vdW": -0.53, "rev-vdW-DF2": -0.16, "ωB97M-V": -0.29, "r²SCAN+rVV10 on a finer k-mesh": -0.29}, "agreement": "The slab's 5 methods with dispersion agree on the sign, and span 0.37 eV, or 128% of r²SCAN+rVV10's value."}], "notes": ["Where two minima follow each other on the path, the saddle between them wasn't located. They can differ in conformation or in bonding."], "states": [{"state": "the approximate top", "lengths_Å": {"H107–C114": 1.41, "Ru110–O106": 2.16, "O106–H107": 1.22, "Ru110–C114": 3.16}, "bonded_neighbours_Å": {"O106": "H107 1.22, Si71 1.61, Ru110 2.16", "H107": "O106 1.22", "Ru110": "C111 2.08, C126 2.08, C127 2.08, C125 2.10, C128 2.11, C112 2.45, C116 2.49, O106 2.16", "C114": "H120 1.09, C115 1.43, C113 1.44"}, "bader_charges_e": {"O106": -1.45, "H107": 0.44, "Ru110": 0.79, "C114": -0.15}, "gap_eV": {"r²SCAN+rVV10": 2.71, "HSE06-D3(BJ)": 3.6}, "dipole_e_Å": 0.0}, {"state": "the products together on the surface", "bonded_neighbours_Å": {"O106": "Si71 1.56, Ru110 2.11", "H107": "C113 1.09", "Ru110": "O106 2.11, 9 C at 2.14 to 2.30", "C113": "H107 1.09, H119 1.10, C114 1.51, C112 1.51"}, "bader_charges_e": {"O106": -1.52, "H107": 0.04, "Ru110": 0.96, "C113": 0.1}, "gap_eV": {"r²SCAN+rVV10": 3.39, "HSE06-D3(BJ)": 4.47}, "dipole_e_Å": 0.57}], "notes_on_the_results": {"doubts": ["A stretch of that way, between two like minima, has no located saddle, and a higher one may lie there.", "Intermediate 1 lies 1.18 eV above the path's start. No path up to it was converged, so a higher saddle may lie there."]}}, {"sort": "loss of its chd to the gas", "equation": "Ru(C₆H₆)(chd) → Ru(C₆H₆)* + chd, with further changes of bonds", "reacting_bonds": {"where_the_path's_search_began": "at an OH bonded to one Si", "bonds_to_form": ["Ru110–O106"], "bonds_to_break": ["Ru110–C125", "Ru110–C126", "Ru110–C127", "Ru110–C128"]}, "outcome": "One saddle was found on the path. After that the atoms had to be dragged into the product's bonding, and fell out of it when they were let go, so the path's end is no minimum.", "doubts": ["Some of these results are doubtful; see the notes after them."], "values": [{"quantity": "barrier, from the bound molecule to the highest saddle", "eV": {"r²SCAN+rVV10": 2.13, "HSE06-D3(BJ)": 2.27, "optB88-vdW": 1.93, "rev-vdW-DF2": 2.02, "ωB97M-V": 2.33, "r²SCAN+rVV10 on a finer k-mesh": 2.12}, "agreement": "The slab's 5 methods with dispersion span 0.40 eV, or 19% of r²SCAN+rVV10's value."}, {"quantity": "energy of the highest saddle, from the reactants apart", "eV": {"r²SCAN+rVV10": 1.3, "HSE06-D3(BJ)": 1.37, "optB88-vdW": 0.96, "rev-vdW-DF2": 1.33, "ωB97M-V": 1.42, "r²SCAN+rVV10 on a finer k-mesh": 1.3}, "agreement": "The slab's 5 methods with dispersion agree on the sign, and span 0.46 eV, or 35% of r²SCAN+rVV10's value."}, {"quantity": "reaction energy with the by-product in the gas, from the reactants apart", "eV": {"r²SCAN+rVV10": 1.4, "HSE06-D3(BJ)": 1.41, "optB88-vdW": 1.12, "rev-vdW-DF2": 1.43, "ωB97M-V": 1.25, "r²SCAN+rVV10 on a finer k-mesh": 1.4}, "agreement": "The slab's 5 methods with dispersion agree on the sign, and span 0.31 eV, or 22% of r²SCAN+rVV10's value."}], "notes": ["Where two minima follow each other on the path, the saddle between them wasn't located. They can differ in conformation or in bonding."], "states": [{"state": "the saddle", "is": "a saddle", "energy_eV": 1.3, "lengths_Å": {"Ru110–O106": 2.26, "Ru110–C125": 3.76, "Ru110–C126": 3.05, "Ru110–C127": 2.14, "Ru110–C128": 2.16}, "angles_deg": {"C125–Ru110–O106": 61, "C126–Ru110–O106": 79, "C127–Ru110–O106": 98, "C128–Ru110–O106": 86}, "imaginary_wavenumber_per_cm": 1045, "bonded_neighbours_Å": {"O106": "Si71 1.59, Ru110 2.26", "Ru110": "H107 1.67, 8 C at 2.12 to 2.32, O106 2.26", "C125": "H133 1.09, C126 1.34, C124 1.49", "C126": "H134 1.09, C125 1.34, C127 1.46", "C127": "H135 1.09, C128 1.43, C126 1.46, Ru110 2.14", "C128": "H136 1.09, C127 1.43, C123 1.52, Ru110 2.16"}, "bader_charges_e": {"O106": -1.42, "Ru110": 0.7, "C125": -0.03, "C126": -0.03, "C127": -0.12, "C128": -0.1}, "gap_eV": {"r²SCAN+rVV10": 2.36, "HSE06-D3(BJ)": 3.23}, "dipole_e_Å": 0.09, "other_bonds_since_the_reactants": "H107–Ru110 formed, and O106–H107 parted"}, {"state": "the surface after the step", "is": "a minimum", "lengths_Å": {"Ru110–O106": 1.96}, "bonded_neighbours_Å": {"O106": "Si71 1.59, Ru110 1.96", "Ru110": "H107 1.60, O106 1.96, C111 2.10, C114 2.13, C112 2.15, C113 2.18, C116 2.29, C115 2.30"}, "bader_charges_e": {"O106": -1.43, "Ru110": 0.92}, "gap_eV": {"r²SCAN+rVV10": 1.9, "HSE06-D3(BJ)": 3.33}, "band_edges_from_the_vacuum_eV": {"r²SCAN+rVV10": {"highest_filled": -4.83, "lowest_empty": -2.93}, "HSE06-D3(BJ)": {"highest_filled": -5.62, "lowest_empty": -2.29}}, "dipole_e_Å": 0.4, "other_bonds_since_the_reactants": "H107–Ru110 formed, and O106–H107 parted"}], "notes_on_the_results": {"doubts": ["By intermediate 2, O106–H107 parted too. The energies include that.", "Another proposed path, which might be lower, came to nothing in DFT. The path has a hump, at which no saddle was found."]}}], "rates": {"about": "Rates are by transition-state theory, from each named method's energies on r²SCAN+rVV10's structures, with a value for each temperature. The spread is the range of the methods' logarithms. rev-vdW-DF2 and optB88-vdW are close kin, so their agreement shows little. Gases are ideal, with their translation, rigid rotation, symmetry number and spin. Calculated vibrations are r²SCAN+rVV10's harmonic ones, of the whole molecule and of the surface's light atoms that it engages. A small imaginary one counts as real, and any under 50 cm⁻¹ is raised to that. Estimated vibrations come from a rule of ours, which turns a gas's rigid motions into soft vibrations and is fitted to calculated ones, so their prefactors are only typical ones. On 919 calculated states, most of them outside that fit, it misses the free energy's thermal part by 12% on average (about 13-fold in a rate at 280 °C), and by far more with bulky ligands, so it's shifted to match a like calculated state where there is one. Every site is taken to cover 0.2 nm², to match the calculated one, to ignore its neighbours and to trap each molecule that strikes it while it's empty. Desorption follows from that by detailed balance. “At once” marks a constant over kT/h, about 10¹³ s⁻¹, where this theory fails and no spread is given. A reaction's rate is how fast an unreacted site is converted for good, if that were its only reaction. A product can fall back until its by-product leaves, or until a further step uses it up, which is assumed to take a second. Only the time that a site spends unreacted is counted, so a rate can exceed that step's. The rate includes the wait for a molecule, so it can't exceed the collisions, and methods that all reach that limit may still differ on the barrier. Tunnelling, other conformers and a weakly bound molecule's free gliding are left out, so the spread isn't the whole error. These are single steps on an ideal face, and not rates of growth.", "celsius": [150, 250, 350, 450], "gas_pressure_Pa": 10, "log10_collisions_with_a_site_per_second": [4.2, 4.2, 4.1, 4.1], "the_whole_molecule": {"vibrations": "calculated", "entropy_of_adsorption_J_per_mol_K_at_250_C_and_1_bar": -194, "desorption": {"log10_prefactor_per_second_at_250_C": 18.1, "arrhenius_activation_energy_eV_at_250_C": {"r²SCAN+rVV10": 0.7, "rev-vdW-DF2": 0.57, "optB88-vdW": 0.84, "HSE06-D3(BJ)": 0.77, "ωB97M-V": 0.79}, "log10_rate_constant_per_second": {"r²SCAN+rVV10": [9.7, 11.3, 12.4, 13.2], "rev-vdW-DF2": [11.3, 12.6, "at once", "at once"], "optB88-vdW": [8.0, 10.0, 11.2, 12.2], "HSE06-D3(BJ)": [8.9, 10.6, 11.8, 12.6], "ωB97M-V": [8.7, 10.5, 11.7, 12.5], "spread": [3.3, 2.6, null, null]}}, "log10_share_of_sites_taken_if_it_did_not_react": {"r²SCAN+rVV10": [-5.5, -7.2, -8.3, -9.1], "rev-vdW-DF2": [-7.1, -8.5, -9.4, -10.0], "optB88-vdW": [-3.8, -5.8, -7.1, -8.1], "HSE06-D3(BJ)": [-4.7, -6.5, -7.7, -8.6], "ωB97M-V": [-4.5, -6.3, -7.6, -8.5], "spread": [3.3, 2.7, 2.3, 1.9]}}, "reactions": [{"equation": "O–H* + Ru(C₆H₆)(chd) → O–Ru(C₆H₆)(chd·H)*", "note": "By r²SCAN+rVV10 at 150 °C its product mostly falls back, so its rate rests on the assumed further step, and would be higher if that is quicker.", "vibrations": "calculated", "over_its_transition_state_from_the_bound_molecule": {"log10_prefactor_per_second_at_250_C": 11.7, "arrhenius_activation_energy_eV_at_250_C": {"r²SCAN+rVV10": 1.0, "rev-vdW-DF2": 0.96, "optB88-vdW": 0.91, "HSE06-D3(BJ)": 1.08, "ωB97M-V": 1.01}, "log10_rate_constant_per_second": {"r²SCAN+rVV10": [-0.2, 2.1, 3.6, 4.7], "rev-vdW-DF2": [0.2, 2.4, 3.9, 5.0], "optB88-vdW": [0.8, 2.9, 4.3, 5.3], "HSE06-D3(BJ)": [-1.1, 1.3, 3.0, 4.2], "ωB97M-V": [-0.4, 1.9, 3.5, 4.6], "spread": [1.9, 1.6, 1.3, 1.1]}}, "log10_reverse_rate_constant_per_second": {"r²SCAN+rVV10": [2.5, 4.5, 5.9, 6.9], "rev-vdW-DF2": [3.3, 5.2, 6.5, 7.4], "optB88-vdW": [2.7, 4.8, 6.1, 7.1], "HSE06-D3(BJ)": [3.1, 5.0, 6.4, 7.3], "ωB97M-V": [2.7, 4.7, 6.1, 7.1], "spread": [0.8, 0.7, 0.6, 0.5]}, "log10_rate_of_first_reaching_its_product_per_site_per_second": {"r²SCAN+rVV10": [-5.7, -5.1, -4.7, -4.3], "rev-vdW-DF2": [-6.9, -6.0, -5.4, -5.0], "optB88-vdW": [-3.0, -2.9, -2.8, -2.8], "HSE06-D3(BJ)": [-5.8, -5.1, -4.7, -4.4], "ωB97M-V": [-4.9, -4.4, -4.1, -3.8], "spread": [3.9, 3.1, 2.6, 2.2]}, "log10_rate_per_site_per_second_if_it_were_the_only_reaction": {"r²SCAN+rVV10": [-8.2, -9.6, -10.6, -11.3], "rev-vdW-DF2": [-10.2, -11.3, -12.0, -12.5], "optB88-vdW": [-5.8, -7.7, -9.0, -9.9], "HSE06-D3(BJ)": [-8.9, -10.2, -11.1, -11.7], "ωB97M-V": [-7.6, -9.1, -10.2, -10.9], "spread": [4.4, 3.6, 3.0, 2.6]}}, {"equation": "O–H* + Ru(C₆H₆)(chd) → O–Ru(chd)(C₆H₆·H)*", "note": "An approximate top stands in for its transition state, so its rate is rough. By r²SCAN+rVV10 at 150 °C its product mostly falls back, so its rate rests on the assumed further step, and would be higher if that is quicker.", "vibrations": "calculated", "over_its_transition_state_from_the_bound_molecule": {"log10_prefactor_per_second_at_250_C": 12.3, "log10_rate_constant_per_second": {"r²SCAN+rVV10": [-2.5, 0.3, 2.2, 3.6], "rev-vdW-DF2": [-2.1, 0.7, 2.5, 3.9], "optB88-vdW": [-1.2, 1.4, 3.1, 4.4], "HSE06-D3(BJ)": [-4.3, -1.1, 1.0, 2.6], "ωB97M-V": [-7.6, -3.8, -1.2, 0.7], "spread": [6.4, 5.2, 4.3, 3.7]}}, "log10_rate_per_site_per_second_if_it_were_the_only_reaction": {"r²SCAN+rVV10": [-13.1, -13.5, -13.8, -14.0], "rev-vdW-DF2": [-14.6, -14.7, -14.8, -14.8], "optB88-vdW": [-10.2, -11.2, -11.8, -12.3], "HSE06-D3(BJ)": [-14.0, -14.3, -14.4, -14.5], "ωB97M-V": [-13.1, -13.5, -13.8, -14.0], "spread": [4.4, 3.5, 3.0, 2.5]}}, {"equation": "Ru(C₆H₆)(chd) → Ru(C₆H₆)* + chd, with further changes of bonds", "vibrations": "calculated and estimated", "over_its_transition_state_from_the_bound_molecule": {"log10_prefactor_per_second_at_250_C": 11.7, "log10_rate_constant_per_second": {"r²SCAN+rVV10": [-12.7, -8.0, -4.9, -2.6], "rev-vdW-DF2": [-11.5, -7.0, -4.0, -1.9], "optB88-vdW": [-10.3, -6.1, -3.3, -1.2], "HSE06-D3(BJ)": [-14.4, -9.4, -6.0, -3.6], "ωB97M-V": [-15.1, -10.0, -6.5, -4.0], "spread": [4.8, 3.9, 3.2, 2.8]}}, "log10_rate_per_site_per_second_if_it_were_the_only_reaction": {"r²SCAN+rVV10": [-18.2, -15.2, -13.2, -11.7], "rev-vdW-DF2": [-18.6, -15.5, -13.4, -11.9], "optB88-vdW": [-14.2, -11.9, -10.4, -9.3], "HSE06-D3(BJ)": [-19.1, -15.9, -13.7, -12.1], "ωB97M-V": [-19.6, -16.4, -14.1, -12.5], "spread": [5.4, 4.5, 3.7, 3.2]}}]}, "run_times": ["placing of the adsorbate's starts, by geometry alone: 6 s on 4 vCPUs (Intel Xeon).", "relaxations with a learned potential, and not DFT, 2 runs (136 atoms): 1 to 50 s each on one shared H100.", "anneals by molecular dynamics, and relaxations with a learned potential, and not DFT, 6 runs (122 to 136 atoms): 30 to 78 s each on one shared H100.", "search for poses with the learned potential PET-MAD-S 1.6.0 and D3 (136 atoms): 1,489 s on 16 vCPUs (AMD EPYC).", "r²SCAN+rVV10 relaxation, with the learned potential PET-MAD choosing the steps, 19 runs (109 to 136 atoms): 42 to 290 s each on 16 vCPUs (AMD EPYC, Intel Xeon).", "r²SCAN+rVV10 single point, with a search for lower electronic states, 34 runs (109 to 136 atoms): 48 to 492 s each on 16 vCPUs (AMD EPYC, Intel Xeon).", "r²SCAN+rVV10 relaxation of a molecule in the DFT code, with the learned potential PET-MAD choosing the steps (27 atoms): 35 s on 16 vCPUs (AMD EPYC).", "r²SCAN+rVV10 single point of a molecule in the DFT code, with a search for lower electronic states, 2 runs (27 atoms): 53 to 76 s each on 16 vCPUs (AMD EPYC).", "search for the step's paths with the learned potential PET-MAD and D3(BJ), 3 runs (136 atoms): 5,970 to 8,287 s each on 16 vCPUs (AMD EPYC, Intel Xeon).", "first guesses at the step's saddles with the learned potential PET-MAD and D3(BJ), 3 runs (136 atoms): 439 to 583 s each on 16 vCPUs (AMD EPYC, Intel Xeon).", "searches for saddles and their ends with a learned potential, and not DFT, 9 runs (136 atoms): 24 to 339 s each on one shared H100.", "turning groups about their bonds, with no energies, 3 runs: 2 to 4 s each on 4 vCPUs (AMD EPYC).", "checks of the proposed structures with the learned potential PET-MAD and D3(BJ), 3 runs (136 atoms): 367 to 598 s each on 8 vCPUs (AMD EPYC).", "r²SCAN+rVV10 search for saddles and their ends in the DFT code, with the learned potential PET-MAD choosing the steps, 5 runs (136 atoms): 1,626 to 9,366 s each on 16 vCPUs (AMD EPYC, Intel Xeon).", "r²SCAN+rVV10 search for saddles and their ends in the DFT code, with the learned potential PET-MAD choosing the steps, 2 runs (136 atoms): 86 to 145 s each on one H200.", "rev-vdW-DF2 single point of a molecule in the DFT code, with a search for lower electronic states (27 atoms): 60 s on 16 vCPUs (AMD EPYC).", "optB88-vdW single point of a molecule in the DFT code, with a search for lower electronic states (27 atoms): 26 s on 16 vCPUs (AMD EPYC).", "HSE06-D3(BJ) single point of a molecule in the DFT code, with a search for lower electronic states (27 atoms): 14 s on one H200.", "ωB97M-V single point of a molecule in the DFT code, with a search for lower electronic states (27 atoms): 28 s on one H200.", "rev-vdW-DF2 single point, with a search for lower electronic states, 3 runs (109 to 136 atoms): 34 to 67 s each on 16 vCPUs (AMD EPYC, Intel Xeon).", "optB88-vdW single point, with a search for lower electronic states, 3 runs (109 to 136 atoms): 43 to 127 s each on 16 vCPUs (AMD EPYC, Intel Xeon).", "HSE06-D3(BJ) single point, with a search for lower electronic states (109 atoms): 16 s on one H200.", "ωB97M-V single point, with a search for lower electronic states (109 atoms): 32 s on one H200.", "rev-vdW-DF2 single points on 3 structures in the DFT code, with a search for lower electronic states, 4 runs (136 atoms): 173 to 216 s each on 16 vCPUs (AMD EPYC, Intel Xeon).", "optB88-vdW single points on 3 structures in the DFT code, with a search for lower electronic states, 4 runs (136 atoms): 180 to 265 s each on 16 vCPUs (AMD EPYC).", "HSE06-D3(BJ) single points on 3 structures in the DFT code, with a search for lower electronic states, 4 runs (136 atoms): 44 to 51 s each on one H200.", "ωB97M-V single points on 3 structures in the DFT code, with a search for lower electronic states, 4 runs (136 atoms): 91 to 167 s each on one H200.", "r²SCAN+rVV10 single points on 3 structures in the DFT code, with a search for lower electronic states, 4 runs (136 atoms): 806 to 1,233 s each on 16 vCPUs (AMD EPYC).", "r²SCAN+rVV10 relaxation of a molecule in the DFT code, with the learned potential PET-MAD choosing the steps, 2 runs (14 atoms): 40 to 45 s each on 8 vCPUs (AMD EPYC).", "r²SCAN+rVV10 single point of a molecule in the DFT code, with a search for lower electronic states, 4 runs (14 atoms): 74 to 82 s each on 8 vCPUs (AMD EPYC, Intel Xeon).", "rev-vdW-DF2 single point of a molecule in the DFT code, with a search for lower electronic states, 2 runs (14 atoms): 30 to 32 s each on 8 vCPUs (AMD EPYC, Intel Xeon).", "optB88-vdW single point of a molecule in the DFT code, with a search for lower electronic states, 2 runs (14 atoms): 36 to 40 s each on 8 vCPUs (AMD EPYC, Intel Xeon).", "HSE06-D3(BJ) single point of a molecule in the DFT code, with a search for lower electronic states, 2 runs (14 atoms): 47 to 50 s each on 8 vCPUs (AMD EPYC, Intel Xeon).", "ωB97M-V single point of a molecule in the DFT code, with a search for lower electronic states, 2 runs (14 atoms): 120 to 140 s each on 8 vCPUs (AMD EPYC, Intel Xeon).", "rev-vdW-DF2 single points on 2 structures in the DFT code, with a search for lower electronic states (136 atoms): 134 s on 16 vCPUs (AMD EPYC).", "optB88-vdW single points on 2 structures in the DFT code, with a search for lower electronic states (136 atoms): 154 s on 16 vCPUs (AMD EPYC).", "HSE06-D3(BJ) single points on 2 structures in the DFT code, with a search for lower electronic states (136 atoms): 37 s on one H200.", "ωB97M-V single points on 2 structures in the DFT code, with a search for lower electronic states (136 atoms): 83 s on one H200.", "r²SCAN+rVV10 single points on 2 structures in the DFT code, with a search for lower electronic states (136 atoms): 851 s on 16 vCPUs (AMD EPYC).", "r²SCAN+rVV10 force constants by finite differences in the DFT code, 16 runs (27 to 136 atoms): 140 to 1,382 s each on 16 vCPUs (AMD EPYC, Intel Xeon).", "HSE06-D3(BJ) single point, with a search for lower electronic states, 2 runs (136 atoms): 209 to 333 s each on 16 vCPUs (AMD EPYC).", "a run of the DFT code that needed more memory (136 atoms): 441 s on 16 vCPUs (AMD EPYC).", "ωB97M-V single point, with a search for lower electronic states (136 atoms): 606 s on 32 vCPUs (AMD EPYC).", "ωB97M-V single point, with a search for lower electronic states (136 atoms): 609 s on 16 vCPUs (AMD EPYC)."]}